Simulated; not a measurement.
{"formula": "La2RhCu2", "space_group": "C2/m", "property": "Bader charges", "method": {"name": "r²SCAN, with Bader's analysis of the density", "program": "our DFT code", "known_error": "In our tests on over 100 crystals, our DFT code's and VASP's mean charges of an element differed by 0.01 e in the median, and by about 0.3 e at most, in perchlorates, where our DFT code's match a calculation with all the electrons."}, "notes": ["Sites are numbered by element in the order of the structure's list, and are given only where an element's atoms differ by 0.05 e or more.", "A Bader charge is not an oxidation state: in a salt it's usually smaller, and in an alloy it also counts how the atoms share the space.", "Our own script averages the atoms' charges, and gives any maximum of the density on a bond between two like atoms of a non-metal or metalloid to those atoms.", "Electrons between the atoms, as in an electride, count as an atom's unless the density has a maximum there."], "structure": {"cell": {"a": 10.76, "b": 4.06, "c": 11.637, "beta": 116.83}, "sites": [["La", "4i", 0.0624, 0, 0.3609], ["La", "4i", 0.2037, 0, 0.1193], ["Rh", "4i", 0.2736, 0, 0.6925], ["Cu", "4i", 0.3791, 0, 0.4199], ["Cu", "4i", 0.4872, 0, 0.106]], "relaxed_in": "r²SCAN", "starting_structure": "a calculated one from the Alexandria database"}, "values": {"mean_charges_e": {"La": 1.35, "Rh": -1.24, "Cu": -0.73}, "charges_of_unlike_sites_e": {"La1": 1.43, "La2": 1.27, "Cu1": -0.53, "Cu2": -0.92}, "mean_basin_volumes_Å3": {"La": 23.7, "Rh": 24.1, "Cu": 20.9}}, "ground_state": {"method": "r²SCAN", "program": "our DFT code", "energy_above_hull_meV_per_atom": 53, "magnetic_order": "none"}, "run_times": {"this_property": ["Our DFT code, r²SCAN single point with Bader charges (10 atoms, 450 k-points): 28 s on 16 vCPUs (AMD EPYC)."]}}